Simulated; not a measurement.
{"step": "Ru(CH3C(CH2)C(CH2)CH2)* → Ru* + CH3C(CH2)C(CH2)CH2*", "face": "Ru(10-15)", "about": "Part of a network of reactions for the thermal atomic layer deposition of Ru on itself. The slab was cut from the crystal at rev-vdW-DF2's lattice (a = 2.711, c = 4.276 Å), and is 7.2 Å thick, with its lowest 50% of atoms held. It has narrow (0001) terraces, between steps of both close-packed sorts. In rev-vdW-DF2's tests of this slab with Cl, CO and an adatom, a finer k-mesh than the energies' moved an energy of adsorption by up to 0.01 eV (0.6%), a wider cell (where the site was the same) by 0.01 eV (0.6%), and more held layers by 0.13 eV (7.0%), where the percentages are of those energies' mean size.", "method": "Plane-wave PAW DFT in our DFT code. rev-vdW-DF2 made the structures and vibrations, from starts that learned potentials proposed, and r²SCAN+rVV10, optB88-vdW and RPBE are single points on those structures. optB88-vdW is close kin to rev-vdW-DF2, so their agreement shows little, and RPBE has no dispersion, so it binds large fragments too weakly. A star marks what is adsorbed. Each fragment is alone in its cell on a clean face, where a film that grows is crowded and rough. Energies are electronic, with no zero-point energy unless they say so. The slab is Ru80, with its lowest 40 atoms held, in a cell of 1.35 nm² by 25 Å, with a dipole correction. Its k-mesh is 2×2 shifted for structures and 3×3 for energies, which are extrapolated from a Gaussian smearing of 0.2 eV. Each energy had a search for lower electronic states. rev-vdW-DF2's also tested for a magnet, and the other methods have spin only where it found one. Wavenumbers are with the slab held still, so by the reduced mass the stretch of a bond to one of its atoms is too low, by up to about half where that atom is much the lighter. Reactants and products are each at their lowest found, and apart, from runs that aren't among those timed here. Atoms count as bonded within 1.22 times the sum of their covalent radii plus 0.1 Å, and hollows of different stacking aren't told apart.", "search": "The learned potential PET-MAD began 32 scans, and refined the lowest, which it also tried at 24 other places. Another learned potential climbed from 32 copies of the lowest tops. A second search began from a low pose of Ru(CH3C(CH2)C(CH2)CH2)* that DFT had relaxed. DFT tried 3 of the lowest paths, and a lower one may exist. Moves between sites and conformers are taken to be faster than the step. One calculator jumped between all these structures, which is the likely cause of any warning on its trajectory's energy.", "known_errors": ["Against 15 barriers of small molecules on Ru, Rh, Ir and NiAl, derived from measurements (three are those of functionals that match molecular beams, one of them RPBE), the mean absolute error was 0.41 eV (46% of the mean size) in rev-vdW-DF2, 0.50 (55%) in r²SCAN+rVV10, 0.35 (39%) in optB88-vdW and 0.16 (18%) in RPBE. On average rev-vdW-DF2 put the 7 from the gas 0.56 eV (77%) too low, the 5 splittings on the surface 0.29 eV (31%) too low and the 3 recombinations 0.28 eV (22%) too high. In rev-vdW-DF2, 29 differences between them of over 0.2 eV (0.87 on average) were 58% off, and 86% had the right sign. So rev-vdW-DF2 missed our pass mark (0.2 eV and 25%, with differences under 50% off and 85% right in sign). RPBE met it. Trends between faces are barely tested. No measured case had a halogen, a precursor or a large ligand, or was on Mo or a silicide.", "In all 26 whole reactions that were checked against tabulated enthalpies (of metal halides, carbonyls and RuO₄), all four methods put the way from the gaseous precursor to the film too far uphill, by a mean 1.6 to 1.9 eV a molecule (47% to 57% of the mean size). Their spread doesn't show this error, and how it's shared among the steps is unknown.", "A random 162 steps were searched again on PET-MAD alone, about three times as hard and from another seed. In rev-vdW-DF2 its top was over 0.1 eV lower (about 14% of a typical barrier) in 24, and that much higher in 11. Only 10 of the lower ones were converged saddles that lead to the products, and those were at most 0.5 eV lower.", "As a test of the program alone, VASP made r²SCAN+rVV10 single points on the same structures for 1099 steps of smaller fragments without spin. Its barriers differed from our DFT code's by a mean 0.004 eV (0.6% of their mean size), and by at most 0.03."], "outcome": "The top is a saddle that was converged on DFT's forces, with a negative curvature along its mode. DFT relaxations from its two sides gave the structures before and after it. Those could stop at 0.05 eV/Å, so either may be a shelf and no true minimum. The Ru–C distance is already 2.67 Å in the minimum before this saddle, which is past what counts as a bond. DFT also followed that first stretch, and its top lies 0.08 eV lower in rev-vdW-DF2, though that is no converged saddle.", "top_above_the_reactants_eV": {"rev-vdW-DF2": 0.78, "r²SCAN+rVV10": 0.82, "optB88-vdW": 0.85, "RPBE": 0.9, "range": "0.12 eV, 14% of their mean size (0.07 eV without RPBE)"}, "reaction_energy_eV": {"rev-vdW-DF2": 0.2, "r²SCAN+rVV10": 0.2, "optB88-vdW": 0.23, "RPBE": 0.23, "range": "0.03 eV, 14% of their mean size (0.03 eV without RPBE)", "signs": "agree"}, "rates": {"about": "By transition-state theory, at kT/h over the highest in free energy of the top and the two sides, with no tunnelling, diffusion or count of equivalent paths. Where two fragments meet, a constant is per site, and is to be multiplied by both coverages. The adsorbate's atoms vibrate harmonically on a rigid slab, with imaginary modes and those under 50 cm⁻¹ raised to that, which understates the entropy of what is loosely bound.", "°C": [200, 300, 400], "forward": {"rev-vdW-DF2_zero_point_change_to_the_top_eV": -0.07, "rev-vdW-DF2_prefactor_over_the_top_at_300_°C_per_s": "1.6e+13", "log10_rate_constant_per_s": {"rev-vdW-DF2": [5.5, 6.9, 7.9], "r²SCAN+rVV10": [5.1, 6.6, 7.6], "optB88-vdW": [4.8, 6.3, 7.4], "RPBE": [4.3, 5.9, 7.0], "range": [1.2, 1.0, 0.9], "range_without_RPBE": [0.7, 0.6, 0.5]}}, "backward": {"rev-vdW-DF2_zero_point_change_to_the_top_eV": -0.06, "rev-vdW-DF2_prefactor_over_the_top_at_300_°C_per_s": "6.9e+12", "log10_rate_constant_per_s": {"rev-vdW-DF2": [7.2, 8.2, 9.0], "r²SCAN+rVV10": [6.8, 7.9, 8.6], "optB88-vdW": [6.8, 7.9, 8.7], "RPBE": [6.3, 7.4, 8.3], "range": [0.9, 0.8, 0.7], "range_without_RPBE": [0.4, 0.3, 0.4]}}}, "in_rev-vdW-DF2": {"apart": {"Ru(CH3C(CH2)C(CH2)CH2)*": "Ru to 5 Ru; C to 1 Ru (×2); C to 2 Ru", "Ru*": "Ru to 5 Ru", "CH3C(CH2)C(CH2)CH2*": "C to 1 Ru (×4); C to 2 Ru"}, "along_the_path": {"before": {"eV_against_the_top_on_the_structures_mesh": -0.08, "parting_Ru1–C2_Å": 2.67, "bonded": "Ru to 5 Ru; C to 1 Ru (×4); C to 2 Ru"}, "top": {"eV_against_the_top_on_the_structures_mesh": 0.0, "parting_Ru1–C2_Å": 3.06, "bonded": "Ru to 5 Ru; C to 1 Ru (×4); C to 2 Ru"}, "after": {"eV_against_the_top_on_the_structures_mesh": -0.42, "parting_Ru1–C2_Å": 3.73, "bonded": "Ru to 5 Ru; C to 1 Ru (×3); C to 2 Ru"}}, "at_the_top": {"bonds_to_the_slab_Å": {"Ru1–Ru(s)": [2.48, 2.49, 2.53, 2.54, 2.75], "C2–Ru(s)": [2.39], "C5–Ru(s)": [2.09], "C6–Ru(s)": [2.26, 2.43], "C9–Ru(s)": [2.47], "C10–Ru(s)": [2.16]}, "own_bonds_Å": {"C2–C5": 1.47, "C5–C6": 1.46, "C5–C9": 1.47, "C9–C10": 1.44, "C9–C13": 1.52}, "bader_charge_e": -0.64, "bader_charges_e": {"Ru1": -0.05, "C2": -0.24, "C5": -0.1, "C6": -0.23, "C9": -0.09, "C10": -0.16, "C13": 0.03}, "work_function_eV": {"clean": 4.87, "with_it": 4.29}, "d_band_centre_of_the_bonded_atoms_when_clean_eV": -1.43, "largest_move_of_a_slab_atom_Å": 0.13, "wavenumbers_cm-1": "31 69 84 123 131 147 194 197 253 306 313 328 359 408 446 459 480 618 673 675 711 840 868 885 920 961 981 1001 1007 1159 1203 1271 1327 1332 1360 1385 1420 1437 1444 2678 2822 2918 2941 2993 3003 3019 3078 3083", "structure_Å": "Ru1 0.00 0.00 0.60; C2 -2.66 1.31 1.35; H3 -2.16 2.26 1.57; H4 -1.97 0.47 1.62; C5 -4.02 1.11 1.89; C6 -4.55 -0.25 1.90; H7 -3.78 -1.04 2.08; H8 -5.48 -0.44 2.43; C9 -4.91 2.26 2.11; C10 -4.40 3.61 2.12; H11 -3.33 3.79 2.22; H12 -5.01 4.34 2.67; C13 -6.29 2.04 2.68; H14 -6.91 2.93 2.54; H15 -6.83 1.20 2.22; H16 -6.21 1.84 3.77; Ru(s) -0.38 1.42 -1.46; Ru(s) -0.10 -1.37 -1.47; Ru(s) -2.42 -0.19 -0.69; Ru(s) 1.82 1.61 -0.13; Ru(s) 2.10 -1.08 -0.14; Ru(s) -2.76 2.47 -0.73; Ru(s) -4.82 0.88 -0.03; Ru(s) -4.43 -1.81 0.03; Ru(s) -5.05 3.62 0.05"}}, "doubts": ["Some of these results are doubtful; see the notes after them."], "notes_on_the_results": {"doubts": ["On a rigid slab the saddle has no imaginary mode, so its lowest one is left out of the rates."]}, "run_times": ["a search for a fragment's poses with the learned potential PET-MAD (96 atoms): 1,020 s on 16 vCPUs (Intel Xeon).", "a search for a step's saddles with the learned potential PET-MAD, 2 runs (96 atoms): 2,065 to 3,395 s each on 16 vCPUs (AMD EPYC).", "rev-vdW-DF2 search for a saddle and its ends in our DFT code, with the learned potential PET-MAD choosing the steps, 5 runs (96 atoms): 349 to 6,796 s each on 16 vCPUs (AMD EPYC, Intel Xeon).", "rev-vdW-DF2 relaxation of a slab in our DFT code (80 atoms): 45 s on 16 vCPUs (AMD EPYC).", "rev-vdW-DF2 single point on a slab in our DFT code, with a search for lower electronic states, 3 runs (80 to 96 atoms): 31 to 1,707 s each on 16 vCPUs (AMD EPYC, Intel Xeon).", "r²SCAN+rVV10 single point on a slab in our DFT code, with a search for lower electronic states, 2 runs (80 to 96 atoms): 170 to 833 s each on 16 vCPUs (AMD EPYC, Intel Xeon).", "optB88-vdW single point on a slab in our DFT code, with a search for lower electronic states, 2 runs (80 to 96 atoms): 45 to 195 s each on 16 vCPUs (AMD EPYC, Intel Xeon).", "RPBE single point on a slab in our DFT code, with a search for lower electronic states, 2 runs (80 to 96 atoms): 39 to 51 s each on 16 vCPUs (AMD EPYC).", "searches for saddles and their ends with a learned potential, and not DFT (96 atoms): 28 s on one shared H100.", "rev-vdW-DF2 force constants of an adsorbate by finite differences in our DFT code, 3 runs (96 atoms): 1,991 to 3,182 s each on 16 vCPUs (Intel Xeon)."]}